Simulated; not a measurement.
{"formula": "CsLiSO4", "space_group": "Pnma", "property": "Seebeck coefficient against doping and temperature", "of": {"carriers": "holes"}, "method": {"name": "Boltzmann equation at a constant relaxation time, on r²SCAN's bands with spin–orbit coupling", "program": "The DFT code and BoltzTraP2 26.3.1", "known_error": "In our only tests with gaps over 1 eV in r²SCAN, on three oxides and TiCoSb, whose gaps reach 2.2 eV, it fell short of all 14 measured coefficients, typically by a third. Our checks add no k-points between the lines that a note describes, so a value can occasionally be off by several times what they show, above all where many bands cross near an edge, as in a supercell."}, "notes": ["Each mass is that of one parabolic band with as many holes and the same conductivity or Seebeck coefficient.", "The values without an axis are for grains of all orientations side by side.", "While one sign of carrier conducts, the coefficient depends on how the relaxation time changes with energy, and not on its length. The second set of values has scattering in proportion to the density of states, which in doped crystals missed measurements by more, nearly always falling short, and sometimes had the wrong sign.", "Doping only moves the Fermi level in the static crystal's bands, which is crude at 10²¹ per cm³. Phonon drag and polarons are left out, and whether the crystal can be so doped or so heated isn't calculated.", "The remaining notes are on the crystal's structure and ground state.", "The gap in r²SCAN is typically 20 to 30% too narrow, by our tests."], "caution": "Some of these results are doubtful; see the notes after them.", "structure": {"cell": {"a": 8.659, "b": 5.456, "c": 9.567}, "sites": [["Cs", "4c", 0.0034, 0.25, 0.2184], ["Li", "4c", 0.3204, 0.25, 0.9171], ["S", "4c", 0.2091, 0.25, 0.5798], ["O", "4c", 0.0391, 0.25, 0.5783], ["O", "4c", 0.2653, 0.25, 0.7255], ["O", "8d", 0.2316, 0.5291, 0.0071]], "relaxed_in": "r²SCAN", "starting_structure": "a measured one from the Crystallography Open Database"}, "values": {"net_doping_per_cm3": [1e+18, 1e+19, 1e+20, 1e+21], "seebeck_coefficient_microvolt_per_K": {"300 K": [719, 521, 324, 140], "600 K": [808, 610, 412, 218], "900 K": [855, 656, 458, 262]}, "seebeck_coefficient_with_scattering_by_density_of_states_microvolt_per_K": {"300 K": [670, 472, 273, 77], "600 K": [752, 554, 356, 159], "900 K": [804, 606, 408, 211]}, "seebeck_coefficient_by_axis_microvolt_per_K": {"a": {"300 K": [908, 710, 508, 283], "600 K": [885, 686, 487, 283], "900 K": [896, 697, 498, 298]}, "b": {"300 K": [706, 508, 310, 122], "600 K": [805, 606, 408, 217], "900 K": [860, 662, 464, 269]}, "c": {"300 K": [713, 514, 317, 128], "600 K": [787, 589, 390, 194], "900 K": [830, 631, 433, 235]}}, "conductivity_over_relaxation_time_1e18_per_ohm_m_s": {"300 K": [0.0065, 0.065, 0.63, 5.1], "600 K": [0.0033, 0.033, 0.33, 2.9], "900 K": [0.0021, 0.021, 0.21, 2.0]}, "conductivity_over_relaxation_time_by_axis_1e18_per_ohm_m_s": {"a": {"300 K": [0.00096, 0.0097, 0.1, 1.4], "600 K": [0.0014, 0.014, 0.14, 1.4], "900 K": [0.0012, 0.012, 0.12, 1.1]}, "b": {"300 K": [0.0091, 0.09, 0.88, 6.7], "600 K": [0.0043, 0.042, 0.42, 3.7], "900 K": [0.0028, 0.028, 0.27, 2.6]}, "c": {"300 K": [0.0095, 0.095, 0.92, 7.3], "600 K": [0.0043, 0.043, 0.43, 3.7], "900 K": [0.0025, 0.025, 0.25, 2.3]}}, "fermi_level_below_the_valence_band_top_eV": {"300 K": [-0.16, -0.1, -0.04, 0.03], "600 K": [-0.39, -0.27, -0.15, -0.03], "900 K": [-0.64, -0.47, -0.29, -0.1]}, "conductivity_mass_in_electron_masses": {"300 K": [4.3, 4.3, 4.4, 5.5], "600 K": [8.5, 8.5, 8.6, 9.6], "900 K": [13, 13, 13, 14]}, "seebeck_mass_in_electron_masses": {"300 K": [5.8, 5.8, 5.7, 5.5], "600 K": [5.7, 5.7, 5.7, 5.6], "900 K": [5.5, 5.5, 5.5, 5.4]}, "highest_power_factor_over_relaxation_time_1e10_W_per_m_K2_s": {"300 K": 11, "600 K": 14, "900 K": 14}, "doping_at_that_power_factor_per_cm3": {"300 K": 6e+20, "600 K": 1e+21, "900 K": 1e+21}, "seebeck_coefficient_at_that_power_factor_microvolt_per_K": {"300 K": 180, "600 K": 218, "900 K": 262}, "gap_of_these_bands_eV": 6.11}, "ground_state": {"method": "r²SCAN", "program": "dft", "energy_above_hull_meV_per_atom": 0, "magnetic_order": "none"}, "notes_on_the_results": {"notes": ["The bands have a gap of 6.11 eV, against a gap of 6.11 eV without spin–orbit coupling.", "Within 0.3 eV of their top, the valence bands have maxima at Γ (one valley), at the zone-boundary point k = (0.5, 0, 0) (one valley, 0.01 eV lower), at the zone-boundary point k = (0, 0.5, 0.5) (one valley, shared by 2 bands, 0.07 eV lower), at Γ (one valley, 0.10 eV lower) and further off at other points. Here k is in the reciprocal axes of the conventional cell. Valleys with a barrier of under 15 meV between them count as one. Where two bands cross, the interpolation can make the crossing look like a valley.", "The sums count the calculated bands' states within 1.2 eV of the band edges, with BoltzTraP2's limit on the Fermi function's argument (fd._FD_XMAX) set to 60. For the second set, our script finds the mean squared velocity at each energy in bins of 0.005 meV, on up to eight randomly shifted k-meshes.", "BoltzTraP2 interpolated the bands from 233 k-points that symmetry leaves distinct, and misses further points near the edges by about 1 meV. The crystal's lattice planes lie up to 9.6 Å apart, so each k-point near a band edge was put on a line of 12 across the zone, at right angles to those planes. As a check, the sums were repeated with lines of half as many, and with a Fourier series that is smoother from one line to the next, each time with other random shifts. That changes the given tables of Seebeck coefficients and conductivities by 2% or less, with a coefficient's size taken as at least 86 μV/K and at most 500.", "The highest power factor is sought among the dopings of 10¹⁷ to 10²¹ per cm³ that give the coefficient the carriers' own sign, and leave the Fermi level within 0.5 eV of the gap. At 600 and 900 K it is still rising at one of those limits."]}, "run_times": {"this_property": ["r²SCAN+SOC single point with band energies, 3 runs (28 atoms, 24 k-points): from 41 s (bands at 24 k-points) to 47 s (bands at 57 k-points) on 16 vCPUs (Intel Xeon), summing to 2.2 min.", "r²SCAN+SOC single point with band energies (28 atoms, 24 k-points, bands at 161 k-points): 2.1 min on 16 vCPUs (Intel Xeon).", "BoltzTraP2, band interpolation and Boltzmann transport, 3 runs (28 atoms, 16 bands): from 27 s to 27 s (both of those: 233 irreducible k-points) on 4 vCPUs (AMD EPYC), summing to 81 s.", "BoltzTraP2, band interpolation and search for valleys (28 atoms, 16 bands, 78 irreducible k-points): 3 s on 4 vCPUs (AMD EPYC).", "Together these used 75 vCPU-minutes."]}}